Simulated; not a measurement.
{"formula": "Ca3Ga3NbSi2O14", "space_group": "P321", "property": "elastic stiffness", "method": {"name": "r²SCAN, from the stresses under strains of about 1% with the atoms relaxed, at 0 K", "program": "dft", "known_error": "In our tests of r²SCAN on semiconductors and insulators without moments, the bulk modulus was typically 6% from the measured one (167 crystals), and the shear modulus 4%, mostly too high (57)."}, "notes": ["The constants are the independent ones, in Voigt's notation, with x along a and y in the plane of a and b.", "The first three moduli are a polycrystal's, as Hill's means of Reuss's and Voigt's bounds, and they give the sound speeds and the Debye temperature. The hydrostatic bulk modulus is a single crystal's, in the limit of zero pressure. The minimum conductivity is Cahill's estimate of what vibrations alone would carry in the same solid fully disordered, at high temperature, and isn't the crystal's.", "An elastically stable crystal can still have unstable vibrations.", "The remaining notes are on the crystal's structure and ground state.", "In a wide-gap oxide of Ti, V, Nb, Ta, Mo or W, the gap in r²SCAN is typically 0 to 15% below the measured edge of absorption, by our tests."], "values": {"bulk_modulus_GPa": 111, "shear_modulus_GPa": 39.5, "young_modulus_GPa": 106, "poisson_ratio": 0.34, "elastically_stable": true, "elastic_constants_GPa": {"C11": 159, "C12": 76.8, "C13": 77.8, "C33": 226, "C44": 30.1, "C14": 0.9}, "density_g_per_cm3": 4.13, "hydrostatic_bulk_modulus_GPa": 109, "bulk_modulus_bounds_GPa": [109, 112], "shear_modulus_bounds_GPa": [38.0, 41.0], "universal_anisotropy_index": 0.42, "bulk_over_shear_modulus": 2.8, "young_moduli_along_x_y_z_GPa": [113, 113, 174], "linear_compressibilities_along_x_y_z_per_TPa": [3.6, 3.6, 1.95], "longitudinal_sound_speed_km_per_s": 6.29, "transverse_sound_speed_km_per_s": 3.09, "mean_sound_speed_km_per_s": 3.48, "debye_temperature_K": 448, "minimum_lattice_thermal_conductivity_W_per_m_K": 1.3}, "measured": ["Measured: density 4.15 g/cm³ (langasite type, single crystal, 298 K)."], "structure": {"cell": {"a": 8.097, "c": 4.98}, "sites": [["Ca", "3e", 0.4236, 0, 0], ["Ga", "3f", 0.7455, 0, 0.5], ["Nb", "1a", 0, 0, 0], ["Si", "2d", "1/3", "2/3", 0.4488], ["O", "2d", "1/3", "2/3", 0.7695], ["O", "6g", 0.0833, 0.225, 0.763], ["O", "6g", 0.1553, 0.6792, 0.3097]], "relaxed_in": "r²SCAN", "starting_structure": "a calculated one from the Materials Project"}, "ground_state": {"method": "r²SCAN", "program": "dft", "energy_above_hull_meV_per_atom": 10, "magnetic_order": "none"}, "run_times": {"this_property": ["r²SCAN relaxation in a fixed cell for the elastic constants, 5 runs (23 atoms, 72 k-points): from 12 s (2 steps) to 39 s (6 steps) on 16 vCPUs (AMD EPYC), summing to 2.4 min."]}}